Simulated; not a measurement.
{"formula": "Sr(SCN)2", "space_group": "C2/c", "property": "point defect", "of": {"defect": "Li on Sr's site"}, "method": {"name": "r²SCAN supercell at one k-point, searched from several starting structures in PBEsol, corrected for its size, and set against HSE06's band edges", "program": "VASP 6.6.1, with our DFT code for the band edges and the permittivity, and pydefect 0.10.1 for the correction", "known_error": "Twenty-four acceptors' levels were 0.26 eV from measured ones on average, and mostly too deep, and localised holes were up to 0.8 eV too deep; formation energies were 0.5 eV off for Schottky and Frenkel pairs, nearly all in halides, and a like calculation of neutral oxygen vacancies was 0.8 eV off."}, "notes": ["Charges from +1 to −1 were calculated, in a supercell of 56 atoms whose images lie 10.5 Å apart. There, at one mean-value k-point, away from Γ, VASP relaxed eleven defect structures with PBEsol, and then, with r²SCAN, the best at each charge that the defect held. A relaxation stops, often at its first step in the second functional, once it is predicted to gain under 4 meV more in the first or 8 meV in the second, and that gain is counted. One that runs out of steps may have up to 50 meV left. The size correction (after Kumagai and Oba) uses a static permittivity of 5.4 to 6.9 by axis.", "The remaining notes are on the crystal's structure and ground state.", "The gap in r²SCAN is typically 20 to 30% too narrow, by our tests."], "caution": "Some of these results are doubtful; see the notes after them.", "structure": {"cell": {"a": 10.012, "b": 6.613, "c": 8.127, "beta": 90.42}, "sites": [["Sr", "4e", 0, 0.095, 0.25], ["C", "8f", 0.1182, 0.3594, 0.8957], ["N", "8f", 0.0592, 0.2187, 0.9467], ["S", "8f", 0.2012, 0.4502, 0.3228]], "relaxed_in": "r²SCAN", "starting_structure": "a measured one from the Crystallography Open Database"}, "values": {"host_band_gap_eV": 5.01, "stable_charges": [0, -1], "further_charges_may_be_stable": true, "transition_levels": [{"charges": "0/-1", "above_valence_band_eV": 1.32, "below_conduction_band_eV": 3.69, "kind": "hole localised at the defect"}], "formation_energy_with_fermi_level_at_valence_band_top_eV": {"0": 1.73, "-1": 3.05}, "formation_energy_with_fermi_level_in_mid_gap_eV": 0.54, "growth_for_these_energies": {"chemical_potentials_from_elements_at_0_K_eV": {"Li": -2.27, "Sr": -4.93}, "in_equilibrium_with": ["the phases into which the crystal would decompose, in its place", "elemental S", "solid SrS from the Materials Project", "solid Li₂S from the Materials Project"]}, "unpaired_electrons": {"0": 1, "-1": 0}, "capture_of_a_carrier": {"charge_before": 0, "captures": "electron", "zero_phonon_line_eV": 3.69, "relaxation_energy_eV": 0.96, "mean_phonon_energy_meV": null, "huang_rhys_factor": null, "classical_barrier_to_nonradiative_capture_eV": null, "emission_peak_if_radiative_eV": 2.74, "emission_width_at_300_K_eV": 0.6}}, "ground_state": {"method": "r²SCAN", "program": "our DFT code", "energy_above_hull_meV_per_atom": 144, "magnetic_order": "none"}, "notes_on_the_results": {"notes": ["Aligned by the mean electrostatic potential, HSE06's valence-band top lies 0.41 eV below r²SCAN's, and its conduction-band bottom 0.35 eV above r²SCAN's, whose gap is 4.25 eV with the supercell's settings. Unless it is said below, a deep level stays put while those edges move, so its depth changes by that edge's shift.", "At the level (0/−1) the hole is localised on a pair of S that were 3.96 Å apart. Its energy is taken from the orbital that it empties, in the distorted cell with that orbital filled, since r²SCAN would spread it out, and moves with the valence-band top from r²SCAN to HSE06. It isn't known whether the defect can turn positive, since no starting structure put a second hole into the first one's distortion.", "At a charge of −1, it has 2 N at 2.04 to 2.09 Å and 2 S at 2.61 to 2.91 Å, where Sr had 4 N at 2.68 Å and 4 S at 3.15 to 3.20 Å (of which 2 N are now 4.11 to 4.18 Å away and 2 S are now 4.10 Å away), and lies 1.5 Å off the site. At a charge of 0 the defect has the localised hole. It is shared by two S, which close from 3.96 to 2.94 Å and hold 38% and 35% of its orbital. Farther out, one Li at 4.64 Å moves most, by 2.13 Å.", "By these energies the crystal can't form from N₂ at 1000 K and 1 bar (−1.03 eV for N), so, of the growths that its competing phases allow, the one that needs the least of that gas is taken, whether or not it is the best. These energies put the crystal 140 meV per atom above its competing phases of other formulas, so it is taken as level with them, which narrows the chemical potentials' range or fixes them.", "At a charge of 0 the defect can capture an electron from the conduction-band bottom, which frees 3.69 eV. The atoms then rearrange, by 9.1 amu^½ Å in mass-weighted distance, and give 0.96 eV to phonons, so the emission peaks at 2.74 eV. Of that relaxation, 0.22 eV is the correction for the cell's size, mostly for the ions' polarisation beyond it. The motion and its forces are only those within the cell. An atom moves by 1.5 Å or more, so that distance is too long if a like site lies nearer. By the forces that set off that motion, the phonons' mean energy is 51 meV, and so the Huang–Rhys factor is 19. That makes the band 0.52 eV wide at half its height in the cold, and 0.60 eV at 300 K. The two states' parabolas cross 2.0 eV up, which is the classical barrier to capture without light. Any error in HSE06's gap passes into these energies. One pair of parabolas doesn't describe so long a move, so the phonons' energy, the Huang–Rhys factor and the barrier can't be trusted. The electron is taken from its band's edge, though by this method it first traps itself in this crystal, by 0.92 eV, which would lower the zero-phonon line by as much. In our tests in GaN, this method's emission peaks were 0.15 to 0.9 eV too low.", "By this method a hole also traps itself in the perfect crystal, by 0.36 eV, so no more than the rest of its depth binds it to the defect.", "With the Fermi level at the valence-band top, the formation energy is 4.70 eV at a charge of +1. By these runs that charge is never stable, and in a larger cell the defect may not keep it.", "With the Fermi level less than 1.96 eV below the conduction-band bottom its energy is below zero, so it would form until it had pushed the Fermi level back. No growth is in equilibrium with so unstable a crystal. Its own atoms' chemical potentials are on average 0.14 eV higher than those that are used, and one element's may be many times that, which would shift the formation energies, but not the levels.", "Only the nearest neighbours are listed, so longer bonds may be left out. HSE06 often makes so wide a gap too narrow, by a few tenths of an eV or, in the widest, by over 2 eV, so levels may lie further from one edge or both than is given, and one just inside the true gap may be missed. The edges' error also passes into the formation energies of charged states, and of those with a shallow or localised carrier."]}, "run_times": {"this_property": ["Our DFT code, r²SCAN single point (14 atoms, 45 k-points): 9 s on 4 vCPUs (AMD EPYC).", "Our DFT code, HSE06 single point with band energies (14 atoms, 24 k-points, bands at 8 k-points): 95 s on 16 vCPUs (AMD EPYC).", "Our DFT code, r²SCAN single point with band energies (14 atoms, 75 k-points, bands at 4 k-points): 10 s on 4 vCPUs (AMD EPYC).", "Our DFT code, r²SCAN DFPT Γ-point phonons, permittivity and Born charges with their ground state (14 atoms, 45 k-points, further k-points of its own for the field's response): 19 s on 16 vCPUs (AMD EPYC).", "pydefect, finite-size charge corrections, 28 runs: 2 to 4 s each on 4 vCPUs, summing to 76 s.", "Its runs, timed or not, include those on the perfect crystal, and any on an element, but not those behind its hull of competing phases."]}}